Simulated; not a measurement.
{"formula": "Ti2FeRh", "space_group": "P4/mmm", "property": "electric field gradients and quadrupole couplings", "method": {"name": "r²SCAN", "program": "dft", "known_error": "In our tests on 74 crystals, none a known magnet or with a U, 83 quadrupole couplings lay typically 10% from the measured ones, but small ones can be far off, and in four salts with nearly degenerate d orbitals Fe's Mössbauer splittings were mostly 1.6 to 3 times too large."}, "notes": ["The gradients are for atoms at rest. Vzz is the tensor's principal value of largest size. A coupling is the size of eQVzz/h, for the isotope's tabulated quadrupole moment Q (Stone, IAEA, INDC(NDS)-0833, 2021).", "The gradients are those of the magnetic state, whose order, uneven filling of the orbitals or slight distortion can give a site a gradient or an asymmetry that the structure's symmetry forbids. Where it makes a site's atoms differ, the largest is given. An NQR line leaves out the hyperfine field of that order, which would split it.", "The remaining notes are on the crystal's structure and ground state.", "r²SCAN can give a metal moments that are too large, or that the real one lacks, and can choose the wrong order."], "caution": "Some of these results are doubtful; see the notes after them.", "structure": {"cell": {"a": 3.017, "c": 6.149}, "sites": [["Ti", "2g", 0, 0, 0.2362], ["Fe", "1c", 0.5, 0.5, 0], ["Rh", "1d", 0.5, 0.5, 0.5]], "relaxed_in": "r²SCAN", "starting_structure": "a calculated one from the Alexandria database"}, "values": {"sites": {"Ti": {"Vzz_1e21_V_per_m2": -0.25, "asymmetry": 0.0, "Vzz_axis": "along c", "isotope": "49Ti", "quadrupole_coupling_size_MHz": 1.51, "highest_NQR_line_MHz": 0.323}, "Fe": {"Vzz_1e21_V_per_m2": 1.75, "asymmetry": 0.0}, "Rh": {"Vzz_1e21_V_per_m2": -1.23, "asymmetry": 0.0}}}, "ground_state": {"method": "r²SCAN", "program": "dft", "energy_above_hull_meV_per_atom": 0, "magnetic_order": "ferromagnetic"}, "notes_on_the_results": {"notes": ["At Fe and Rh, a coarser mesh of k-points may change the gradient by up to a quarter, or by 0.04 × 10²¹ V/m² where it is small.", "The remaining notes are on the crystal's structure and ground state.", "Learned potentials relaxed some other structures of this formula and put them higher, and DFT didn't calculate them, so one may still be lower."]}, "run_times": {"this_property": ["r²SCAN single point with electric field gradients, 2 runs (4 atoms, spin-polarised): 39 s (7,056 k-points) and 94 s (17,576 k-points) on 16 vCPUs (AMD EPYC)."]}}